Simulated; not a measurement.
{"formula": "Ti4NiAu", "space_group": "P4/mmm", "property": "electric field gradients and quadrupole couplings", "method": {"name": "r²SCAN", "program": "our DFT code", "known_error": "These runs use our DFT code's usual PAW data, as the ground state did."}, "notes": ["The gradients are for atoms at rest. Vzz is the tensor's principal value of largest size. A coupling is the size of eQVzz/h, for the isotope's tabulated quadrupole moment Q (Stone, IAEA, INDC(NDS)-0833, 2021). A site's number counts its element's sites in the structure's order.", "Spin–orbit coupling is left out, which can move the gradients at and beside Au. In our tests it moved some heavy elements' by next to nothing, and Bi's in Bi₂Se₃ by over half.", "The gradients are those of the magnetic state, whose order, uneven filling of the orbitals or slight distortion can give a site a gradient or an asymmetry that the structure's symmetry forbids. Where it makes a site's atoms differ, the largest is given. An NQR line leaves out the hyperfine field of that order, which would split it."], "caution": "Some of these results are doubtful; see the notes after them.", "values": {"sites": {"Ti1": {"Vzz_1e21_V_per_m2": 1.01, "asymmetry": 0.0, "isotope": "49Ti", "quadrupole_coupling_size_MHz": 6.03, "highest_NQR_line_MHz": 1.29}, "Ti2": {"Vzz_1e21_V_per_m2": 0.99, "asymmetry": 0.0, "isotope": "49Ti", "quadrupole_coupling_size_MHz": 5.91, "highest_NQR_line_MHz": 1.27}, "Ni": {"Vzz_1e21_V_per_m2": -1.54, "asymmetry": 0.0, "isotope": "61Ni", "quadrupole_coupling_size_MHz": 6.04, "highest_NQR_line_MHz": 3.02}, "Au": {"Vzz_1e21_V_per_m2": -17.4, "asymmetry": 0.0, "Vzz_axis": "along c", "isotope": "197Au", "quadrupole_coupling_size_MHz": 230, "highest_NQR_line_MHz": 115}}}, "structure": {"cell": {"a": 2.99, "c": 10.559}, "sites": [["Ti", "2g", 0, 0, 0.3187], ["Ti", "2h", 0.5, 0.5, 0.1447], ["Ni", "1a", 0, 0, 0], ["Au", "1d", 0.5, 0.5, 0.5]], "relaxed_in": "r²SCAN", "starting_structure": "a calculated one from the Open Quantum Materials Database"}, "ground_state": {"method": "r²SCAN", "program": "our DFT code", "energy_above_hull_meV_per_atom": 64, "magnetic_order": "antiferromagnetic", "kind_of_order_is_decided_in_this_method": false}, "notes_on_the_results": {"notes": ["By Löwdin's projections in our DFT code, Au's d orbitals hold 9.60 electrons, and dxy + dx²−y² − (dxz + dyz)/2 − dz² is +0.01, with z along the axis of Vzz. These counts move charge from anions to cations, so they compare only between sites with like neighbours, and to about 0.03 electron. A positive imbalance makes Vzz more positive, but uneven p orbitals, which aren't counted, often outweigh it.", "The gradient at Au is less sure than the known error says. Those of linear gold(I) were 11 to 38% too small, and those of square-planar gold(III) up to 1.9 mm/s off, most of all where the measured one is near zero.", "The gradient at Ni is less sure than the known error says. In our repeats of gradients over 0.3 × 10²¹ V/m² that passed our other checks, our DFT code's and VASP's sizes differed by over a quarter at 17 of 48 sites of Ni, against 4% of the sites of most other elements.", "At Ti1, Ti2 and Ni, a coarser mesh of k-points may change the gradient by up to a quarter, or by 0.04 × 10²¹ V/m² where it is small.", "The remaining notes are on the crystal's structure and ground state.", "The magnetic order is undecided, since the lowest states are too close to rank with confidence. Only some starts reach its moments, and DFT often gives such a metal moments that the real one lacks, so this one's may not be real."]}, "run_times": {"this_property": ["Our DFT code, r²SCAN single point with electric field gradients (12 atoms, 968 k-points, spin-polarised): 5.3 min on 4 vCPUs (Intel Xeon).", "Our DFT code, r²SCAN single point with electric field gradients on a coarser k-mesh as a check (12 atoms, 486 k-points, spin-polarised): 1.8 min on 4 vCPUs (Intel Xeon).", "Our DFT code, r²SCAN single point (12 atoms, 486 k-points, spin-polarised): 29 s on 16 vCPUs (AMD EPYC).", "Together these used 36 vCPU-minutes."]}}